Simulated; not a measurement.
{"formula": "Sc3Zr13", "space_group": "Amm2", "property": "Bader charges", "method": {"name": "r²SCAN, with Bader's analysis of the density", "program": "our DFT code", "known_error": "In our tests on over 100 crystals, our DFT code's and VASP's mean charges of an element differed by 0.01 e in the median, and by about 0.3 e at most, in perchlorates, where our DFT code's match a calculation with all the electrons."}, "notes": ["Sites are numbered by element in the order of the structure's list, and are given only where an element's atoms differ by 0.05 e or more.", "A Bader charge is not an oxidation state: in a salt it's usually smaller, and in an alloy it also counts how the atoms share the space.", "Our own script averages the atoms' charges, and gives any maximum of the density on a bond between two like atoms of a non-metal or metalloid to those atoms.", "Electrons between the atoms, as in an electride, count as an atom's unless the density has a maximum there."], "values": {"mean_charges_e": {"Sc": 1.11, "Zr": -0.26}, "charges_of_unlike_sites_e": {"Zr1": -0.34, "Zr2": -0.32, "Zr3": -0.11, "Zr4": -0.06, "Zr5": -0.49, "Zr6": -0.14, "Zr7": -0.3}, "mean_basin_volumes_Å3": {"Sc": 14.2, "Zr": 25.6}}, "structure": {"cell": {"a": 9.071, "b": 9.117, "c": 9.081}, "sites": [["Sc", "2a", 0, 0, 0], ["Sc", "4c", 0.2516, 0, 0.2537], ["Zr", "2a", 0, 0, 0.5059], ["Zr", "2b", 0.5, 0, 0.0018], ["Zr", "2b", 0.5, 0, 0.5015], ["Zr", "4c", 0.2507, 0, 0.7528], ["Zr", "4d", 0, 0.2435, 0.7542], ["Zr", "4e", 0.5, 0.2495, 0.2524], ["Zr", "8f", 0.251, 0.2477, 0.5018]], "relaxed_in": "r²SCAN", "starting_structure": "a calculated one from the Alexandria database"}, "ground_state": {"method": "r²SCAN", "program": "our DFT code", "energy_above_hull_meV_per_atom": 85, "magnetic_order": "none"}, "notes_on_the_results": {"notes": ["The remaining notes are on the crystal's structure and ground state.", "Another structure of this formula, one from Alexandria in space group Amm2 too but with its atoms arranged differently, lies 64 meV per atom below the crystal."]}, "run_times": {"this_property": ["Our DFT code, r²SCAN single point with Bader charges (16 atoms, 256 k-points): 52 s on 16 vCPUs (Intel Xeon)."]}}